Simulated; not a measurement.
{"formula": "ZnFeNpO6", "space_group": "P-31c", "property": "magnetic ground state among collinear orders", "method": {"name": "r²SCAN+U (U = 2.5 eV on Fe and 1 eV on Np)", "program": "dft", "known_error": "On oxides and halides with a U in our tests, it told rightly whether a magnet has a net moment or is an antiferromagnet in 158 of 184, missed measured ordered moments by 0.3 μB on average, and gave an order to 10 of 11 that really have none."}, "notes": ["The moments are spins alone, and a site's is that within a sphere whose radius is about 0.4 of its atom's shortest bond.", "The values with spin–orbit coupling rest on a further run, with no atom moved and the spins started along c. All the others leave it out.", "In our tests on oxides, the gap in r²SCAN with a U missed measured ones by 0.5 eV on average, and was about as often too wide as too narrow.", "With spin–orbit coupling a gap in r²SCAN+U is usually too narrow, so it needn't be nearer the real one than the gap without."], "caution": "Some of these results are doubtful; see the notes after them.", "values": {"magnetic_order": "antiferromagnetic", "kind_of_order_is_decided_in_this_method": true, "net_moment_μB_per_formula_unit": 0.0, "site_moments_μB": {"Fe": [4.02, -4.02], "O": [0.06, -0.06]}, "with_spin_orbit": {"sizes_of_spin_moments_μB": {"Fe": 4.01}}, "without_it_on_the_same_k_points": {"sizes_of_spin_moments_μB": {"Fe": 4.02}}, "list_of_orders": [{"order": "the ground state's order (spins opposed in all of the Fe–Fe pairs at 4.48 Å and 2/3 at 5.16 Å)", "energy_meV_per_magnetic_atom": -9.7}, {"order": "spins opposed in half of the Fe–Fe pairs at 4.48 Å and 2/3 at 5.16 Å", "energy_meV_per_magnetic_atom": -5.3}, {"order": "spins opposed in all of the Fe–Fe pairs at 4.48 Å and none at 5.16 Å", "energy_meV_per_magnetic_atom": -1.3}, {"order": "spins opposed in none of the Fe–Fe pairs at 4.48 Å and 2/3 at 5.16 Å", "energy_meV_per_magnetic_atom": -0.8}, {"order": "parallel spins", "energy_meV_per_magnetic_atom": 0}]}, "structure": {"cell": {"a": 5.164, "c": 8.954}, "sites": [["Zn", "2c", "1/3", "2/3", 0.25], ["Fe", "2b", 0, 0, 0], ["Np", "2d", "2/3", "1/3", 0.25], ["O", "12i", 0.0115, 0.3341, 0.6268]], "relaxed_in": "r²SCAN+U (U = 2.5 eV on Fe and 1 eV on Np)", "starting_structure": "a calculated one from the Alexandria database"}, "ground_state": {"method": "r²SCAN+U", "program": "dft", "energy_above_hull_meV_per_atom": 159}, "notes_on_the_results": {"notes": ["By their coarse meshes of k-points, the list's energies can be several meV off.", "Spins are opposed in all of the Fe–Fe pairs at 4.48 Å and in 2/3 at 5.16 Å. The spins form alternating (102) layers, 3.2 Å apart.", "This is the lowest state found from eight collinear starts. The list's distances and energies, per Fe, are from rougher runs with fewer k-points, on the structure relaxed from parallel spins. With the full k-points, and relaxed only where that promised a gain, this state lies 9.7 meV per Fe below parallel spins. Relaxing this order promised next to no gain, so its structure is the one to which the parallel start relaxed. The list leaves out further states, from −0.6 up.", "The ground state's band edges weren't searched for again with spin–orbit coupling, so its gap with that may be too wide."]}}